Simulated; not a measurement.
{"formula": "Ba4Tb2Cd3S10", "space_group": "Cmc2_1", "property": "orbital make-up of the electronic states", "method": {"name": "r²SCAN+rVV10, with Löwdin's projections of the states", "program": "our DFT code", "known_error": "In our tests on 61 crystals, our DFT code and VASP agreed within 0.05 eV on a centre and 1 point on a share nine times in ten, but another choice of orbitals often changes a share by 10 to 60% of itself, and typically moves a centre by 0.1 eV, or by 0.3 for an early metal's d and 0.7 for a metal's p."}, "notes": ["Our DFT code projects the states on free atoms' orbitals, made orthogonal by Löwdin's method, and our own script averages over energy, so counts and shares are approximate.", "A shell's centre is the mean energy of the middle 80% of its filled states, over all its element's atoms, and its marks are the means around their 10% and 90% points. Its count includes its share of the bonds, so a formally empty shell has one too.", "In our tests against measurement (in arXiv:1505.05245 and arXiv:2007.11150), r²SCAN put the d states of Zn and Cd 1.6 to 3.2 eV too high.", "Energies are from the valence-band top, and states are counted down to −17 eV. A shell may have gaps between its marks, so its centre is a mean and needn't be a level. Weight in a distant band can pull a mark far out, and the centre too.", "The shares of the highest filled and the lowest empty state are means over any states that are degenerate with them. Those within 0.3 eV can differ, since a flatter band nearby can outweigh that state.", "The rest of the states lies in shells that aren't named, such as most elements' outer s, or in no orbital, as between the atoms. Most metals' empty p shells aren't projected on, so their neighbours' counts and shares take in part of that weight.", "The empty d shell of Ba is projected on for the shares, and not for the counts.", "The d shells of Ba and Tb are wide enough to take in part of the neighbours' states, so their weight in the filled states can be too high.", "These states are calculated without spin–orbit coupling, which would split Ba 5p.", "The remaining notes are on the crystal's structure and ground state.", "Tb is calculated as trivalent, with its 4f electrons held in the core, so their moment and levels are left out. Its PAW file is pslibrary's, regenerated with an added f projector that was set by agreement with VASP.", "The gap in r²SCAN+rVV10 is usually too narrow, but the 4f levels that are left out, above all Pr's and Tb's, can really lie inside a wide gap, and make the real one narrower still."], "structure": {"cell": {"a": 4.154, "b": 17.915, "c": 26.622}, "sites": [["Ba", "4a", 0, 0.0754, 0], ["Ba", "4a", 0, 0.0969, 0.1824], ["Ba", "4a", 0, 0.3371, 0.9542], ["Ba", "4a", 0, 0.3401, 0.2349], ["Tb", "4a", 0, 0.0041, 0.3434], ["Tb", "4a", 0, 0.42, 0.0975], ["Cd", "4a", 0, 0.2814, 0.575], ["Cd", "4a", 0, 0.3372, 0.8053], ["Cd", "4a", 0, 0.3437, 0.3876], ["S", "4a", 0, 0.0758, 0.6651], ["S", "4a", 0, 0.0915, 0.5279], ["S", "4a", 0, 0.1514, 0.8332], ["S", "4a", 0, 0.1571, 0.3619], ["S", "4a", 0, 0.2674, 0.1116], ["S", "4a", 0, 0.2865, 0.7209], ["S", "4a", 0, 0.2926, 0.4754], ["S", "4a", 0, 0.4268, 0.5905], ["S", "4a", 0, 0.4823, 0.7763], ["S", "4a", 0, 0.4892, 0.4143]], "relaxed_in": "r²SCAN+rVV10", "starting_structure": "a calculated one from the Materials Project"}, "values": {"filled_shells": {"Ba 5p": {"electrons_per_atom": 6.0, "centre_eV": -11.88, "lower_mark_eV": -12.7, "upper_mark_eV": -10.7}, "Tb 5d": {"electrons_per_atom": 1.8, "centre_eV": null, "lower_mark_eV": null, "upper_mark_eV": -1.1}, "Cd 4d": {"electrons_per_atom": 10.0, "centre_eV": -7.77, "lower_mark_eV": -8.2, "upper_mark_eV": -7.4}, "S 3p": {"electrons_per_atom": 5.2, "centre_eV": -1.63, "lower_mark_eV": -3.4, "upper_mark_eV": -0.5}}, "shares_within_0.3_eV_of_the_valence_band_top_percent": {"S 3p": 90, "Ba 5d": 3, "Cd 4d": 2, "Tb 5d": 1, "the rest": 4}, "shares_within_0.3_eV_of_the_conduction_band_bottom_percent": {"Ba 5d": 44, "Tb 5d": 37, "S 3p": 7, "the rest": 12}, "shares_of_the_highest_filled_state_percent": {"S 3p": 93, "Ba 5d": 2, "Cd 4d": 2, "Tb 5d": 1, "the rest": 3}, "shares_of_the_lowest_empty_state_percent": {"Ba 5d": 48, "Tb 5d": 38, "S 3p": 4, "the rest": 10}}, "ground_state": {"method": "r²SCAN+rVV10", "program": "our DFT code", "energy_above_hull_meV_per_atom": 8, "magnetic_order_without_4f_moments": "none"}, "notes_on_the_results": {"notes": ["Part of Tb 5d lies far down, among the s bands, which pull its lower mark down to −11.5 eV, and can pull its centre too, which comes out at −3.24 eV, so neither is given as a value.", "The highest energy at which Ba 5p holds most of the states is −11.51 eV, with no empty range between that and the next filled states."]}, "run_times": {"this_property": ["Our DFT code, r²SCAN+rVV10 single point with density of states, 2 runs (38 atoms, 108 k-points, 588-point k-mesh for the density of states): 12 to 15 min each on 16 vCPUs (AMD EPYC).", "Of these, the runs added for the analysis of the shells (methods run: r²SCAN+rVV10) used 4.0 vCPU-hours.", "Of these, the runs added for the analysis of the band edges (methods run: r²SCAN+rVV10) used 3.3 vCPU-hours.", "A calculation may also rest on runs that weren't added for it."]}}